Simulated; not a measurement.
{"formula": "Zr4Al2CN", "space_group": "P-3m1", "property": "optical response and colour of a metal", "method": {"name": "r²SCAN", "program": "dft", "known_error": "In our tests on 21 metals, its reflectance near 633 nm missed the measured one by 4 percentage points in the median, but by 19 to 28 in copper, TiN and AuAl₂, and in an earlier test by 38 in VN."}, "notes": ["The spectrum is that of independent particles, without local fields or spin–orbit coupling. The free electrons' damping isn't calculated, but taken as 0.1 eV. The transitions between bands are smeared by 0.1 eV, and their lifetimes, which would smooth peaks and dips, are left out.", "A reflectance is a flat surface's at normal incidence, and the colour is that of its mirror reflection in daylight. They and ε are means over polarisations. The film is free-standing and has that mean ε, and the sunlight is AM1.5G. The sphere is far smaller than the wavelength, and a value for a range is a mean over photon energy.", "The lowest plasmon is taken as the first energy at which ε₁ rises through zero with an ε₂ under 2, or under 5 if that zero is sharp. The strongest peak of energy loss can lie far higher. Over 8 eV ε₁ often grazes zero, so the plasmon can be many eV wide, and another zero could have counted. Its energy hasn't been tested against measurement."], "structure": {"cell": {"a": 3.287, "c": 14.435}, "sites": [["Zr", "2d", "1/3", "2/3", 0.0885], ["Zr", "2d", "1/3", "2/3", 0.4131], ["Al", "2d", "1/3", "2/3", 0.7477], ["C", "1a", 0, 0, 0], ["N", "1b", 0, 0, 0.5]], "relaxed_in": "r²SCAN", "starting_structure": "a calculated one, made by putting other elements into a structure from the Materials Project or the Crystallography Open Database and relaxing it with the learned potential PET-OMat"}, "values": {"unscreened_plasma_energy_of_free_electrons_eV": 3.54, "least_unscreened_plasma_energy_over_polarisations_eV": 3.05, "polarisation_of_plasmon_and_onset": "across c", "lowest_plasmon_eV": 15.81, "interband_onset_eV": null, "reflectance_percent": {"450 nm": 50, "550 nm": 47, "633 nm": 47, "650 nm": 47}, "permittivity_at_633_nm": {"ε1": 4.3, "ε2": 17}, "interband_ε2": {"0.5 eV": 28, "0.75 eV": 27, "1 eV": 26, "1.25 eV": 24, "1.5 eV": 21, "2 eV": 16, "3 eV": 13, "5 eV": 9.5}, "colour_CIELAB": {"L*": 75, "a*": 0, "b*": -2, "C*": 2}, "sunlight_absorbed_by_an_opaque_piece_percent": 48, "daylight_through_a_10_nm_film_percent": 26, "width_of_hyperbolic_range_eV": 0.0, "absorption_of_a_small_sphere_in_water_um2_per_um3": {"400 to 700 nm": 15, "700 to 1350 nm": 5.9}, "mean_interband_ε2_from_800_to_2500_nm": 25}, "ground_state": {"method": "r²SCAN", "program": "dft", "energy_above_hull_meV_per_atom": 77, "magnetic_order": "none"}, "notes_on_the_results": {"notes": ["The free electrons' plasma energy is 3.54 eV (3.8 across c and 3.0 along c). The plasmon is given for light polarised across c, where the crystal conducts best. That polarisation's ε₁ first rises through zero at 0.77 eV, but with an ε₂ of 31 that is too damped to count as a plasmon. The lowest zero that is sharp, or has little loss, is the plasmon at 15.81 eV.", "Up to 8 eV, the mean ε₂ of the transitions between bands has a local peak of 10 at 5.2 eV. For light polarised across c, the ε₂ of the transitions between bands is already over 1 at 0.3 eV, the lowest energy that is looked at, so no onset is given. A clear window, in which it stays under 1 just above the plasmon, is looked for only where the plasmon lies under 5 eV.", "At 633 nm, depending on the polarisation, it reflects 46% across c and 50% along c, a contrast of 4 points.", "Between 0.5 and 5 eV, a small sphere of it in water absorbs with its most prominent peak at 4.64 eV, where its cross-section for each volume is 47 μm² per μm³ and ε is 0.70 + 8.0i for the polarisation that absorbs most. The sphere's plasmon needs ε₁ near −3.5 and a small ε₂.", "From 2.76 eV to 3.73 eV, ε₁ is negative for one polarisation and positive for another, and that is the widest of several such stretches. But to count as hyperbolic it has to be larger in size than ε₂ in both, and no such range is 0.05 eV wide. Within that stretch it comes nearest at 3.16 eV, where ε is −0.81 + 12i across c and 0.71 + 11i along c."]}, "run_times": {"this_property": ["r²SCAN single point with independent-particle optics (8 atoms, 441 k-points, 94 bands, k·p interpolation between the k-points): 46 s on 4 vCPUs (AMD EPYC)."]}}